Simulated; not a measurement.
{"formula": "FrCrF4", "space_group": "P-62m", "property": "Bader charges", "method": {"name": "r²SCAN+U (U = 1 eV on Cr), with Bader's analysis of the density", "program": "our DFT code", "known_error": "In our tests on over 100 crystals, our DFT code's and VASP's mean charges of an element differed by 0.01 e in the median, and by about 0.3 e at most, in perchlorates, where our DFT code's match a calculation with all the electrons."}, "notes": ["A Bader charge is not an oxidation state: in a salt it's usually smaller, and in an alloy it also counts how the atoms share the space.", "Our own script averages the atoms' charges, and gives any maximum of the density on a bond between two like atoms of a non-metal or metalloid to those atoms.", "The values leave out spin–orbit coupling.", "The remaining notes are on the crystal's structure and ground state.", "Nearly all the compounds of Fr from which the hull is built are copies of like elements' compounds, so a missing competing phase is likelier than usual.", "In our tests on five chlorides and bromides, the gap in r²SCAN with a U was up to 1.5 eV too narrow. We have tested no fluoride, whose gap may be several eV too narrow.", "r²SCAN+U can choose the wrong magnetic order, or give one to a crystal that really has none."], "structure": {"cell": {"a": 9.781, "c": 3.899}, "sites": [["Fr", "3f", 0.4278, 0, 0], ["Cr", "3g", 0.7784, 0, 0.5], ["F", "3f", 0.782, 0, 0], ["F", "3g", 0.1642, 0, 0.5], ["F", "6k", 0.1586, 0.7265, 0.5]], "relaxed_in": "r²SCAN+U (U = 1 eV on Cr)", "starting_structure": "a guess, made by putting other elements into another crystal's structure, with its cell estimated from like compounds, by learned potentials and a fit to DFT's volumes"}, "values": {"mean_charges_e": {"Fr": 0.95, "Cr": 2.07, "F": -0.76}, "mean_basin_volumes_Å3": {"Fr": 37.5, "Cr": 7.5, "F": 14.9}}, "ground_state": {"method": "r²SCAN+U", "program": "our DFT code", "energy_above_hull_meV_per_atom": 0, "magnetic_order": "antiferromagnetic"}, "notes_on_the_results": {"notes": ["The basins leave out 3% of the cell, where the density is under 0.001 electrons per bohr³."]}, "run_times": {"this_property": ["Our DFT code, r²SCAN+U single point with Bader charges (36 atoms, 80 k-points, spin-polarised): 3.5 min on 16 vCPUs (Intel Xeon)."]}}